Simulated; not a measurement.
{"formula": "NiPtZn2", "space_group": "Pmmn", "property": "orbital make-up of the electronic states", "method": {"name": "r²SCAN, with Löwdin's projections of the states", "program": "our DFT code", "known_error": "In our tests on 61 crystals, our DFT code and VASP agreed within 0.05 eV on a centre and 1 point on a share nine times in ten, but another choice of orbitals often changes a share by 10 to 60% of itself, and typically moves a centre by 0.1 eV, or by 0.3 for an early metal's d and 0.7 for a metal's p."}, "notes": ["Our DFT code projects the states on free atoms' orbitals, made orthogonal by Löwdin's method, and our own script averages over energy, so counts and shares are approximate.", "A shell's centre is the mean energy of the middle 80% of its filled states, over all its element's atoms, and its marks are the means around their 10% and 90% points. Its count includes its share of the bonds, so a formally empty shell has one too.", "In our tests against measurement (in arXiv:1505.05245 and arXiv:2007.11150), r²SCAN put the d states of Zn and Cd 1.6 to 3.2 eV too high.", "Energies are from the Fermi level, and states are counted down to −12 eV, or −17 for Zn 3d. A shell may have gaps between its marks, so its centre is a mean and needn't be a level. Weight in a distant band can pull a mark far out, and the centre too.", "Densities of states are of both spins, and are converged to about 5%, except beside narrow peaks and in dips. Those at the Fermi level are averaged over about 0.1 eV, so beside a steep edge they take in its tail.", "These states are calculated without spin–orbit coupling, which would split Pt 5d."], "caution": "Some of these results are doubtful; see the notes after them.", "structure": {"origin_choice": 2, "cell": {"a": 4.293, "b": 5.58, "c": 4.341}, "sites": [["Ni", "2a", 0.25, 0.25, 0.2159], ["Pt", "2b", 0.25, 0.75, 0.2137], ["Zn", "4e", 0.25, -0.0001, 0.716]], "relaxed_in": "r²SCAN", "starting_structure": "a calculated one from the Alexandria database"}, "values": {"filled_shells": {"Ni 3d": {"electrons_per_atom": 9.1, "centre_eV": -1.52, "lower_mark_eV": -3.3, "upper_mark_eV": -0.8}, "Pt 5d": {"electrons_per_atom": 9.3, "centre_eV": -3.74, "lower_mark_eV": -6.5, "upper_mark_eV": -1.7}, "Zn 3d": {"electrons_per_atom": 10.0, "centre_eV": -7.49, "lower_mark_eV": -8.0, "upper_mark_eV": -6.5}}, "states_at_the_fermi_level_per_eV_per_atom": 0.34, "mean_states_per_eV_per_atom_in_ranges_from_the_fermi_level": {"−1.5 to 0 eV": 1.15, "−0.3 to 0 eV": 0.38, "0 to 0.3 eV": 0.33, "0 to 1.5 eV": 0.32}, "shares_at_the_fermi_level_percent": {"Ni 3d": 41, "Pt 5d": 14, "Zn 3d": 1, "the rest": 43}, "states_at_the_fermi_level_per_eV_per_atom_of_its_element": {"Ni 3d": 0.56, "Pt 5d": 0.2, "Zn 3d": 0.009}}, "ground_state": {"method": "r²SCAN", "program": "our DFT code", "energy_above_hull_meV_per_atom": 27, "magnetic_order": "none"}, "notes_on_the_results": {"notes": ["Within 1.5 eV of the Fermi level the density of states, per eV and atom and averaged over about 0.1 eV, is highest (3.45) at −1.25 eV. It stays above half of that from −1.43 to −1.02 eV. Within 1.5 eV of the Fermi level it is lowest (0.26) at the upper end of that range.", "The rest of the states lies in shells that aren't named, such as most elements' outer s, or in no orbital, as between the atoms. At the Fermi level it is so large that the named shells are a poor description. Most metals' empty p shells aren't projected on, so their neighbours' counts and shares take in part of that weight.", "The remaining notes are on the crystal's structure and ground state.", "The crystal lies 27 meV per atom above another structure of this formula, one from OQMD in space group I4/mmm."]}, "run_times": {"this_property": ["Our DFT code, r²SCAN single point with density of states (8 atoms, 448 k-points, 2,700-point k-mesh for the density of states): 27 s on 16 vCPUs (Intel Xeon)."]}}